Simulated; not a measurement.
{"formula": "La6Sb3AsSe2", "space_group": "C2/m", "property": "Mössbauer parameters", "of": {"nucleus": "121Sb"}, "method": {"name": "r²SCAN+rVV10", "program": "dft", "known_error": "In our tests its isomer shifts missed 16 measured ones by 0.5 mm/s on average, and its quadrupole couplings missed 83 measured ones of various elements, three of them Sb's, by 10% in the median."}, "notes": ["The parameters are for atoms at rest. Velocities are for the γ ray of 37.13 keV. The coupling is eQVzz, for the ground level's tabulated quadrupole moment Q of −543 mb (Stone, IAEA, INDC(NDS)-0833, 2021). A site's number counts its element's sites in the structure's order.", "The isomer shift is against InSb, from the density at the nucleus by a straight line that is fitted to the measured shifts of 16 sites. In our tests that line put InSb itself at +0.47 mm/s, and not at zero. How well it ranks similar crystals hasn't been tested.", "Spin–orbit coupling is left out, which can move the gradients at and beside Sb. In our tests it moved some heavy elements' by next to nothing, and Bi's in Bi₂Se₃ by over half."], "caution": "Some of these results are doubtful; see the notes after them.", "values": {"sites": {"Sb1": {"isomer_shift_mm_per_s": 1.11, "quadrupole_coupling_mm_per_s": 0.92, "Vzz_1e21_V_per_m2": -2.1, "asymmetry": 0.51, "Vzz_axis": "at 26° to its shortest bond (to La)"}, "Sb2": {"isomer_shift_mm_per_s": 1.15, "quadrupole_coupling_mm_per_s": -0.63, "Vzz_1e21_V_per_m2": 1.44, "asymmetry": 0.79, "Vzz_axis": "at 63° to its shortest bond (to La)"}}, "mean_isomer_shift_mm_per_s": 1.14}, "structure": {"cell": {"a": 19.479, "b": 4.478, "c": 8.929, "beta": 103.06}, "sites": [["La", "4i", 0.1621, 0, 0.5854], ["La", "4i", 0.1679, 0, 0.0785], ["La", "4i", 0.4987, 0, 0.2605], ["Sb", "2a", 0, 0, 0], ["Sb", "4i", 0.3319, 0, 0.6675], ["As", "2c", 0, 0, 0.5], ["Se", "4i", 0.3329, 0, 0.166]], "relaxed_in": "r²SCAN+rVV10", "starting_structure": "a calculated one from the Alexandria database"}, "ground_state": {"method": "r²SCAN+rVV10", "program": "dft", "energy_above_hull_meV_per_atom": 16, "magnetic_order": "none"}, "notes_on_the_results": {"notes": ["At Sb1, a coarser mesh of k-points changes the quadrupole coupling by 0.07 mm/s.", "At Sb2, a coarser mesh of k-points changes the quadrupole coupling by 0.06 mm/s.", "By Löwdin's projections, Sb1's valence shell holds 1.53 s and 3.89 p electrons, of which the p orbital along the axis of Vzz holds 1.30 electrons, and the two across it 1.30 each on average; Sb2's valence shell holds 1.52 s and 3.88 p electrons, of which the p orbital along the axis of Vzz holds 1.29 electrons, and the two across it 1.29 each on average. These counts move charge from anions to cations, so they compare only between sites with like neighbours, and to about 0.03 electron. In our tests an imbalance of under 0.2 electron followed the gradient poorly. In a few test crystals an s electron was worth about −19 mm/s of shift, and a p electron +1."]}, "run_times": {"this_property": ["r²SCAN+rVV10 single point with electric field gradients, 2 runs (12 atoms): 12 s (270 k-points) and 69 s (588 k-points) on 16 vCPUs.", "r²SCAN+rVV10 single point (12 atoms, 270 k-points): 58 s on 16 vCPUs (Intel Xeon).", "Together these used 37 vCPU-minutes."]}}